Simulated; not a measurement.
{"formula": "Sr3CoMn2O9", "space_group": "C2/m", "property": "magnetic ground state among collinear orders", "method": {"name": "r²SCAN+U (U = 2.3 eV on Co and 1.7 eV on Mn)", "program": "dft", "known_error": "On oxides and halides with a U in our tests, it told rightly whether a magnet has a net moment or is an antiferromagnet in 158 of 184, missed measured ordered moments by 0.3 μB on average, and gave an order to 10 of 11 that really have none. Its competing phases and elements may have used any of our builds. Put on one zero, their energies agreed within 0.13 meV per atom in nine of ten, but about one magnetic run in fifty ended in another state."}, "notes": ["The moments are spins alone, and a site's is that within a sphere whose radius is about 0.4 of its atom's shortest bond.", "A label such as O1 counts that element's sites, in the structure's order.", "With a U, an order of the d orbitals can distort a crystal far more than it really does."], "caution": "Some of these results are doubtful; see the notes after them.", "structure": {"cell": {"a": 9.447, "b": 5.399, "c": 6.674, "beta": 90.36}, "sites": [["Sr", "2a", 0, 0, 0], ["Sr", "4i", 0.3333, 0, 0.6666], ["Co", "2c", 0, 0, 0.5], ["Mn", "4i", 0.3333, 0, 0.1673], ["O", "2b", 0, 0.5, 0], ["O", "4e", 0.25, 0.25, 0], ["O", "4i", 0.1728, 0, 0.328], ["O", "8j", 0.0839, 0.2533, 0.6712]], "relaxed_in": "r²SCAN+U (U = 2.3 eV on Co and 1.7 eV on Mn)", "starting_structure": "a calculated one from the Alexandria database"}, "values": {"magnetic_order": "ferromagnetic", "kind_of_order_is_decided_in_this_method": false, "net_moment_μB_per_formula_unit": 11.0, "magnetisation_T": 0.75, "site_moments_μB": {"Co": 2.92, "Mn": 2.62, "O1": 0.18, "O2": 0.18, "O4": 0.21, "O3": 0.18}, "spin_polarisation_at_fermi_level_percent": -100, "whole_band_gap_of_the_insulating_spin_eV": 1.19, "list_of_orders": [{"order": "parallel spins", "energy_meV_per_magnetic_atom": 0}, {"order": "spins opposed in none of the Co–Mn pairs at 3.83 Å, all of the Mn–Mn pairs at 3.84 Å, none of the Co–Mn pairs at 3.86 Å and all of the Mn–Mn pairs at 3.87 Å", "energy_meV_per_magnetic_atom": 19.5}, {"order": "spins opposed in half of the Co–Mn pairs at 3.83 Å, half of the Mn–Mn pairs at 3.84 Å, none of the Co–Mn pairs at 3.86 Å and none of the Mn–Mn pairs at 3.87 Å", "energy_meV_per_magnetic_atom": 48}, {"order": "spins opposed in all of the Co–Mn pairs at 3.83 Å, all of the Mn–Mn pairs at 3.84 Å, all of the Co–Mn pairs at 3.86 Å and all of the Mn–Mn pairs at 3.87 Å", "energy_meV_per_magnetic_atom": 143}, {"order": "Co opposed to Mn (spins opposed in all of the Co–Mn pairs at 3.83 Å, none of the Mn–Mn pairs at 3.84 Å, all of the Co–Mn pairs at 3.86 Å and none of the Mn–Mn pairs at 3.87 Å)", "energy_meV_per_magnetic_atom": 169}]}, "ground_state": {"method": "r²SCAN+U", "program": "dft", "energy_above_hull_meV_per_atom": 49}, "notes_on_the_results": {"notes": ["By their coarse meshes of k-points, the list's energies can be several meV off.", "The polarisation is averaged over about 0.1 eV, and is negative since it favours the minority spin.", "The crystal's structure is within 0.1 Å of space group P-3m1.", "The crystal's relaxation began in space group P-3m1 with 15 atoms in the primitive cell, and didn't keep that symmetry.", "The pairs that O bridges at over 140° are Co–O–Mn at 3.83 Å (179°) and 3.86 Å (180°); and Mn–O–Mn at 3.84 Å (180°) and 3.87 Å (180°).", "This is the lowest state found from 20 collinear starts. The list's distances and energies, per Co or Mn atom, are from rougher runs with fewer k-points, on the structure relaxed from parallel spins. With the two compared states relaxed and with the full k-points, the best other state lies 14.0 meV per Co or Mn atom higher. The list leaves out further states, from +58 up.", "The electrons with a U may settle in several states, and this is the lowest that a search found in this cell. The orbitals with a U have less symmetry than the starting structure, and the atoms were free to follow.", "The ground state's Fermi level lies about 0.4 eV below a gap of about 0.6 eV, with 1 hole between them for every 15 atoms. It is a half-metal, with its gap in the majority spin.", "The crystal comes out as a metal with its U, which suits insulators: a U favours moments, and an order of charges or orbitals that would open a gap can be missed."]}}